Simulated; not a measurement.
{"formula": "Mg2PdGa", "space_group": "P6_3/mmc", "property": "electric field gradients and quadrupole couplings", "method": {"name": "r²SCAN", "program": "dft", "known_error": "In our tests on 74 crystals, 83 quadrupole couplings of various elements lay typically 10% from the measured ones, and within 25% four times in five, though small ones can be far off."}, "notes": ["The gradients are for atoms at rest. Vzz is the tensor's principal value of largest size. A coupling is the size of eQVzz/h, for the isotope's tabulated quadrupole moment Q (Stone, IAEA, INDC(NDS)-0833, 2021)."], "caution": "Some of these results are doubtful; see the notes after them.", "values": {"sites": {"Mg": {"Vzz_1e21_V_per_m2": -0.44, "asymmetry": 0.0, "isotope": "25Mg", "quadrupole_coupling_size_MHz": 2.14, "highest_NQR_line_MHz": 0.641}, "Pd": {"Vzz_1e21_V_per_m2": null}, "Ga": {"Vzz_1e21_V_per_m2": 13.2, "asymmetry": 0.0, "Vzz_axis": "along c", "isotope": "69Ga", "quadrupole_coupling_size_MHz": 54.8, "highest_NQR_line_MHz": 27.4}}}, "structure": {"cell": {"a": 4.371, "c": 8.682}, "sites": [["Mg", "4f", "1/3", "2/3", 0.584], ["Pd", "2c", "1/3", "2/3", 0.25], ["Ga", "2b", 0, 0, 0.25]], "relaxed_in": "r²SCAN", "starting_structure": "a calculated one from the Open Quantum Materials Database"}, "ground_state": {"method": "r²SCAN", "program": "dft", "energy_above_hull_meV_per_atom": 0, "magnetic_order": "none"}, "notes_on_the_results": {"notes": ["In 10²¹ V/m², Vzz comes out as −0.18 (asymmetry 0.00) at Pd. That isn't given as a value, since it changes much with the k-points.", "By Löwdin's projections, Ga's p orbital along the axis of Vzz holds 0.90 electrons, and the two across it 1.10 each on average. These counts move charge from anions to cations, so they compare only between sites with like neighbours, and to about 0.03 electron. In our tests such counts followed large changes of a gradient, but not always those of about 10%.", "At Mg, a coarser mesh of k-points may change the gradient by up to a quarter, or by 0.04 × 10²¹ V/m² where it is small."]}, "run_times": {"this_property": ["r²SCAN single point with electric field gradients (8 atoms, 3,610 k-points): 8 s on 16 vCPUs (AMD EPYC).", "r²SCAN single point with electric field gradients (8 atoms, 1,800 k-points): 11 s on 4 vCPUs (AMD EPYC).", "r²SCAN single point (8 atoms, 726 k-points): 13 s on 4 vCPUs (AMD EPYC).", "Together these used 3.7 vCPU-minutes."]}}